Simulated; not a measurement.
{"subject": "Segregation of H as an interstitial to the coincidence interface of tetragonal MoSi2(110) with two sheets of graphene", "series": ["Guests as interstitials at the coincidence interface of tetragonal MoSi2(110) with two sheets of graphene, in which the guest changes", "H as an interstitial at the interfaces of MoSi2 (C11b), in which the other material or the faces that meet changes"], "method": "Plane-wave PAW r²SCAN+rVV10 in our DFT code, at a cutoff of 510 eV, with no spin–orbit coupling, zero-point energy or entropy. The periodic cell has 124 sites and one guest for every 0.71 nm² of the interface, 9.0 Å from its images. Its size is fixed, and its second interface, whose atoms are held, is 14.6 Å away across the MoSi2. The learned potential PET-MAD proposed forms at the interface from 66 starts. r²SCAN+rVV10 relaxed 15 of those forms, mostly the likeliest to be lowest. The perfect crystal, in a cell of 81 sites, was searched likewise. Throughout, the perfect crystal included, the guest is an added atom. It may prefer another sort of site, which isn't compared here. A guest beside a vacancy wasn't tried, and a large one may lie lower there. Nor was it tried on the sites of the C or inside that, where it may lie lower. Relaxations ran to 0.015 eV/Å, looser than the program's default, on 6 k-points with a Gaussian smearing of 0.25 eV. Each energy is a single point on 36 k-points, at a smearing of 0.15 eV, with a search for lower electronic states, extrapolated to no smearing. In those the program solves a few k-points and interpolates to the rest, which isn't its default, and the search's trials take a coarser mesh. The other cells' meshes are about as dense. The other methods are such single points on r²SCAN+rVV10's lowest structures, scaled to their own volume of MoSi2: rev-vdW-DF2 (480 eV, lengths × 1.0065) and RPBE+D4 (480 eV, lengths × 0.9919). Neighbours are an element's atoms up to 1.25 times as far as its nearest. A segregation energy is a form's energy less that of the guest's lowest form in the perfect crystal, so a negative one means that the interface binds it. The perfect crystal's lowest form was also relaxed in r²SCAN in a cell of 432 sites. That changes its lowest energy by -0.05 eV in r²SCAN, -0.05 eV in RPBE and -0.05 eV in rev-vdW-DF2, and the segregation energies count from there. r²SCAN+rVV10 takes r²SCAN's change. RPBE+D4 takes RPBE's change. Whether the guest would dissolve or precipitate isn't tested.", "known_errors": "In our tests on 6 cases at interfaces, twice the area moved the lowest segregation energy by 0.04 eV on average (8% of the mean size, and at most 0.11 eV), and the change in the work of separation by 0.07 eV on average (8% of the mean size, and at most 0.18 eV). Harder searches on other potentials found a form over 0.05 eV lower, in the bulk or at the interface, in none of 20 random cases, and on the faces in 4 of 20. None of those tests had a compound wire or SiO2. An added guest in a conducting compound has many forms. In MoSi2 and WSi2 a defect's energy can converge slowly with the cell's size. So a weak binding's sign may differ at a lower coverage. ", "lab_check": "Too few measurements could be compared to pass or fail our segregation energies at interfaces. Against the only one, a loosely measured enthalpy at Al's interface with Al₂O₃, r²SCAN bound the guest too weakly, by 57% of the measured size.", "clean_interface": {"method": "r²SCAN+rVV10", "surface_cells_of_wire_and_partner": [4, 13], "angle_between_their_shortest_lattice_vectors_deg": 13.9, "wire_strain_percent": 0, "partner_principal_strains_percent": [2.1, 1.8], "wire_thickness_A": 14.6, "partner_thickness_A": 6.7, "wire_atoms_in_a_full_layer": 12, "wire_atoms_added_at_the_interface": 0, "wires_outer_layers": [{"atoms": 12, "spacing_from_the_partners_first_layer_A": 3.38}], "pairs_across_the_interface": {"Mo-C": {"shortest_A": 3.4}, "Si-C": {"shortest_A": 3.37}}, "work_of_separation_J_m2": 0.48, "work_of_parting_one_layer_within_the_wire_J_m2": 4.67, "found_by": "learned potentials' searches over translations and the number of the wire's formula units, with the lowest forms relaxed in r²SCAN+rVV10. The orientation and termination were chosen, and the interface was kept sharp."}, "in_the_perfect_crystal": [{"form": "interstitial", "r²SCAN+rVV10": {"nearest_site_of_the_clean_cell_A": 1.64, "guest_to_neighbours_A": {"Si": [1.79, 1.79], "Mo": [1.84, 1.84]}, "guest_Voronoi_volume_A3": 7.6, "largest_move_of_the_host_A": 0.15, "guest_Bader_charge_e": -0.62}}], "at_the_interface": [{"form": "interstitial, 0.5 Å from the plane", "such_places_per_nm2": 1.42, "r²SCAN+rVV10": {"nearest_site_of_the_clean_cell_A": 1.73, "guest_to_neighbours_A": {"Si": [1.76], "Mo": [1.8]}, "guest_Voronoi_volume_A3": 12.1, "largest_move_of_the_host_A": 0.1, "guest_Bader_charge_e": -0.54, "segregation_energy_eV": -1.23}}, {"form": "interstitial, 0.5 Å from the plane", "such_places_per_nm2": 1.42, "r²SCAN+rVV10": {"nearest_site_of_the_clean_cell_A": 1.75, "guest_to_neighbours_A": {"Si": [1.77], "Mo": [1.8], "C": [2.38, 2.53, 2.71]}, "guest_Voronoi_volume_A3": 12.5, "largest_move_of_the_host_A": 0.11, "guest_Bader_charge_e": -0.53, "segregation_energy_eV": -1.22}}, {"form": "interstitial, 0.5 Å from the plane", "such_places_per_nm2": 1.42, "r²SCAN+rVV10": {"nearest_site_of_the_clean_cell_A": 1.7, "guest_to_neighbours_A": {"Si": [1.73], "Mo": [1.81]}, "guest_Voronoi_volume_A3": 12.1, "largest_move_of_the_host_A": 0.21, "guest_Bader_charge_e": -0.56, "segregation_energy_eV": -1.22}}, {"form": "interstitial, 0.5 Å from the plane", "such_places_per_nm2": 1.42, "r²SCAN+rVV10": {"nearest_site_of_the_clean_cell_A": 1.68, "guest_to_neighbours_A": {"Si": [1.73], "Mo": [1.82]}, "guest_Voronoi_volume_A3": 12.2, "largest_move_of_the_host_A": 0.16, "guest_Bader_charge_e": -0.57, "segregation_energy_eV": -1.21}}, {"form": "interstitial, 0.5 Å from the plane", "such_places_per_nm2": 1.42, "r²SCAN+rVV10": {"nearest_site_of_the_clean_cell_A": 1.75, "guest_to_neighbours_A": {"Si": [1.77], "Mo": [1.8], "C": [2.42, 2.51, 2.71, 2.88]}, "guest_Voronoi_volume_A3": 12.3, "largest_move_of_the_host_A": 0.27, "guest_Bader_charge_e": -0.53, "segregation_energy_eV": -1.21}}, {"form": "interstitial, 0.5 Å from the plane", "such_places_per_nm2": 1.42, "r²SCAN+rVV10": {"nearest_site_of_the_clean_cell_A": 1.75, "guest_to_neighbours_A": {"Si": [1.77], "Mo": [1.79], "C": [2.38, 2.52, 2.75]}, "guest_Voronoi_volume_A3": 12.5, "largest_move_of_the_host_A": 0.18, "guest_Bader_charge_e": -0.53, "segregation_energy_eV": -1.21}}], "lowest_form": {"segregation_energy_eV": {"r²SCAN+rVV10": -1.23, "rev-vdW-DF2": -1.18, "RPBE+D4": -1.06}, "agreement": "The methods agree on the sign. In r²SCAN+rVV10, rev-vdW-DF2 and RPBE+D4 the interface binds the guest. They span 0.17 eV, or 14% of the largest.", "second_code": "On the same structures and the relaxations' k-points, VASP's r²SCAN+rVV10 differs from our DFT code's by -0.004 eV, or 0.3% of the value."}, "cohesion": {"method": "The cell is parted between its two materials by 13 Å of vacuum, with a dipole correction, and relaxed. The change in the work of separation is the guest's energy on the faces less that in its lowest form at the interface (Rice and Wang's measure), so a positive one strengthens it and a negative one embrittles it. This is ideal brittle parting, with no plasticity, and it matters only as far as the guest gathers there. r²SCAN+rVV10 relaxed 3 of the potential's forms on the faces. The two materials stay joined at the cell's second interface.", "lab_check": "This sort missed its lab check, of the sign of a guest's effect on adhesion. With the guest in the lowest form that counted on either face, r²SCAN (in some cases r²SCAN+rVV10) had the right sign in 12 of 13 cases where it lowers a measured adhesion, and in 6 of 11 where it raises one (3 of 11 before we found values on oxides' faces unsound, and stopped counting them). With the guest kept on the wire's face those were 9 of 13 and 9 of 11. Most of the measurements are loose, and a bare face can be far more reactive than a real one.", "with_the_guest_on_the_face_of_the_wire": {"form": "added, 1.7 Å beyond the outermost plane of the face of MoSi2", "r²SCAN+rVV10": {"guest_to_neighbours_A": {"Mo": [1.75]}, "largest_move_of_the_host_A": 0.13, "guest_Bader_charge_e": -0.36, "change_in_work_function_eV": 0.36, "segregation_energy_eV": -1.5}, "change_in_work_of_separation_eV_per_guest": {"r²SCAN+rVV10": -0.27, "rev-vdW-DF2": -0.23, "RPBE+D4": -0.34}, "at_this_coverage": {"r²SCAN+rVV10": {"J_m2": -0.06, "percent_of_the_clean_work": -12.8}}, "agreement": "The methods agree on the sign. In r²SCAN+rVV10, rev-vdW-DF2 and RPBE+D4 it lowers the work of separation of the interface. They span 0.11 eV, or 32% of the largest."}, "with_the_guest_on_the_face_of_the_other_material": {"form": "added, 1.5 Å beyond the outermost plane of the face of C", "r²SCAN+rVV10": {"guest_to_neighbours_A": {"C": [1.12]}, "largest_move_of_the_host_A": 0.39, "guest_Bader_charge_e": 0.04, "change_in_work_function_eV": -0.22, "segregation_energy_eV": 0.12}, "change_in_work_of_separation_eV_per_guest": {"r²SCAN+rVV10": 1.35, "rev-vdW-DF2": 1.38, "RPBE+D4": 1.46}, "at_this_coverage": {"r²SCAN+rVV10": {"J_m2": 0.31, "percent_of_the_clean_work": 63.9}}, "agreement": "The methods agree on the sign. In r²SCAN+rVV10, rev-vdW-DF2 and RPBE+D4 it raises the work of this parting, which isn't the easiest. They span 0.11 eV, or 8% of the largest."}}, "structure": {"about": "The lowest form at the interface, relaxed in r²SCAN+rVV10, in Å, from the guest outwards. The interface is normal to z.", "cell": [[9.019, 0.0, 0.0], [4.488, 7.823, 0.0], [0.143, -0.216, 21.327]], "atoms": "H 0.00 0.00 0.00; Si 1.20 -0.55 -1.16; Mo -1.04 0.79 -1.24; Si -1.05 -1.87 -1.20; C 1.13 -0.15 2.26; C 0.09 -1.16 2.27; C 0.78 1.25 2.27; C -1.30 -0.76 2.27; Si 1.25 2.13 -1.20; C -0.61 1.65 2.26; C -1.65 0.65 2.26; C 2.52 -0.56 2.24; C 0.44 -2.56 2.23; Mo 1.20 -3.11 -1.23; Si -3.33 -0.53 -1.17; Mo 0.08 -1.16 -3.43; C 1.81 2.25 2.25; C -2.34 -1.76 2.26; Si 0.05 1.45 -3.40; Si -1.09 3.38 -1.17; Mo 3.45 0.80 -1.24; C -0.96 3.06 2.25; C -3.04 1.05 2.26; Si -2.16 0.16 -3.41; Si -3.27 2.10 -1.18; C 2.87 -1.96 2.23; C 1.83 -2.96 2.22; Si 2.35 0.16 -3.41; C 3.56 0.45 2.22; C -0.60 -3.57 2.24; C 3.20 1.85 2.24; C -1.99 -3.16 2.25; C 1.46 3.66 2.24; C -3.72 -1.36 2.26; C -4.07 0.05 2.24; Mo -3.30 -3.13 -1.27; C -2.35 3.46 2.24; Si -2.19 -2.47 -3.42; Si 2.32 -2.47 -3.39; Mo -2.20 2.77 -3.45; Si 3.41 3.38 -1.18; Mo 2.32 2.75 -3.46; Si 0.10 -3.76 -3.40; C -0.27 0.31 5.52; C 4.24 2.86 2.25; C 1.12 -0.09 5.52; C -1.31 -0.69 5.52; Mo -4.43 -1.16 -3.44; C -4.76 -2.36 2.25; C -0.62 1.71 5.53; Si 1.19 -0.51 -5.68; Mo -1.06 0.80 -5.69; Si 4.56 1.44 -3.41; Si -5.50 -1.80 -1.16; C 1.47 -1.50 5.52; C -0.96 -2.09 5.53; C 2.16 0.91 5.52; Si -1.04 -1.80 -5.68; C 0.43 -2.50 5.53; C -2.70 -0.29 5.54; C 0.42 2.72 5.53; Si 1.20 2.11 -5.68; C -4.41 -3.76 2.24; C -2.01 2.12 5.56; C 1.80 2.32 5.55; C -3.05 1.11 5.54; C 2.86 -1.90 5.53; C 5.63 2.45 2.25; C 3.54 0.51 5.52; Mo 1.21 -3.11 -5.68; Si -3.31 -0.51 -5.68; C -2.00 -3.10 5.53; Mo 3.45 0.80 -5.68; Si -1.07 3.40 -5.68; Si -4.42 -3.76 -3.41; C 0.78 -3.90 5.53; C -3.74 -1.29 5.55; C 3.89 -0.89 5.54; Si -3.31 2.11 -5.68; C -2.36 3.52 5.54; C -3.39 -2.70 5.53; C 2.84 3.32 5.55; Mo -3.30 -3.11 -5.69; C 4.58 1.51 5.53; Si 3.44 3.40 -5.69; C 4.23 2.92 5.53; C -4.42 -3.70 5.53; Mo 0.08 -1.15 -7.94; Si 0.06 1.45 -7.94; Si -5.55 -1.80 -5.68; Si -2.18 0.15 -7.94; Si 2.33 0.15 -7.94; Si -2.18 -2.46 -7.94; Si 2.33 -2.46 -7.94; C -5.81 -3.30 5.53; Mo -2.19 2.76 -7.94; Mo 2.32 2.76 -7.94; Si 0.09 -3.76 -7.94; Si 0.18 1.22 8.90; Mo 0.23 -1.37 8.95; Si -2.01 -0.04 8.89; Mo -4.43 -1.15 -7.94; Si 2.50 -0.05 8.90; Si 4.57 1.45 -7.94; Mo -2.04 2.54 8.94; Si -2.06 -2.69 8.90; Si 2.45 -2.69 8.90; Mo 2.45 2.55 8.95; Si 0.26 -3.97 8.90; Si -4.42 -3.76 -7.94; Mo -4.29 -1.36 8.94; Si 4.69 1.23 8.88; Mo -1.06 0.80 -10.18; Si 1.19 -0.51 -10.21; Si -1.03 -1.80 -10.21; Si 1.21 2.12 -10.21; Si -4.26 -3.95 8.88; Mo 1.21 -3.11 -10.18; Si -3.32 -0.51 -10.22; Mo 3.45 0.80 -10.18; Si -1.08 3.40 -10.22; Si -3.30 2.12 -10.22; Mo -3.30 -3.11 -10.18; Si 3.43 3.40 -10.22; Si -5.54 -1.79 -10.22"}, "run_times": ["r²SCAN+rVV10 stresses of the perfect crystal, for its lattice, in our DFT code (3 atoms): 45 s on 16 vCPUs (AMD EPYC).", "relaxations with the learned potential PET-MAD, which propose the guest's sites, 4 runs (81 to 124 atoms): 99 to 354 s each on 16 vCPUs (AMD EPYC, Intel Xeon).", "r²SCAN+rVV10 relaxation in our DFT code, 28 runs (81 to 125 atoms): 109 to 3,016 s each on 8 vCPUs (AMD EPYC, Intel Xeon).", "r²SCAN+rVV10 single point, with a search for lower electronic states, in our DFT code, 2 runs (81 to 82 atoms): 574 to 738 s each on 8 vCPUs (AMD EPYC, Intel Xeon).", "rev-vdW-DF2 stresses of the perfect crystal, for its lattice, in our DFT code (3 atoms): 36 s on 16 vCPUs (Intel Xeon).", "rev-vdW-DF2 single point, with a search for lower electronic states, in our DFT code, 6 runs (81 to 125 atoms): 141 to 525 s each on 8 vCPUs (AMD EPYC, Intel Xeon).", "RPBE+D4 stresses of the perfect crystal, for its lattice, in our DFT code (3 atoms): 41 s on 16 vCPUs (AMD EPYC).", "RPBE+D4 single point, with a search for lower electronic states, in our DFT code, 4 runs (81 to 125 atoms): 138 to 838 s each on 8 vCPUs (AMD EPYC, Intel Xeon).", "r²SCAN+rVV10 single point, with a search for lower electronic states, in our DFT code (124 atoms): 447 s on 16 vCPUs (Intel Xeon).", "r²SCAN+rVV10 single point, with a search for lower electronic states, in our DFT code, 10 runs (124 to 125 atoms): 30 to 70 s each on one H100.", "rev-vdW-DF2 single point, with a search for lower electronic states, in our DFT code, 6 runs (124 to 433 atoms): 24 to 55 s each on one H100.", "RPBE+D4 single point, with a search for lower electronic states, in our DFT code, 4 runs (124 to 125 atoms): 22 to 39 s each on one H100.", "r²SCAN relaxation in our DFT code (82 atoms): 78 s on 8 vCPUs (AMD EPYC).", "r²SCAN single point, with a search for lower electronic states, in our DFT code, 2 runs (81 to 82 atoms): 311 to 420 s each on 8 vCPUs (AMD EPYC).", "PBEsol stresses of the perfect crystal, for its lattice, in our DFT code (3 atoms): 20 s on 16 vCPUs (AMD EPYC).", "PBEsol single point, with a search for lower electronic states, in our DFT code, 2 runs (81 to 82 atoms): 178 to 259 s each on 8 vCPUs (AMD EPYC, Intel Xeon).", "RPBE stresses of the perfect crystal, for its lattice, in our DFT code (3 atoms): 19 s on 16 vCPUs (AMD EPYC).", "RPBE single point, with a search for lower electronic states, in our DFT code, 2 runs (81 to 82 atoms): 181 to 190 s each on 8 vCPUs (AMD EPYC, Intel Xeon).", "r²SCAN relaxation in our DFT code (433 atoms): 17 s on one H100.", "r²SCAN single point, with a search for lower electronic states, in our DFT code, 2 runs (432 to 433 atoms): 56 to 74 s each on one H100.", "PBEsol single point, with a search for lower electronic states, in our DFT code, 2 runs (432 to 433 atoms): 26 to 38 s each on one H100.", "RPBE single point, with a search for lower electronic states, in our DFT code, 2 runs (432 to 433 atoms): 25 to 40 s each on one H100."]}